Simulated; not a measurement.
{"formula": "Mg2Hf3Zn2", "space_group": "Cmmm", "property": "optical response and colour of a metal", "method": {"name": "r²SCAN", "program": "dft", "known_error": "In our tests on 21 metals, its reflectance near 633 nm missed the measured one by 4 percentage points in the median, but by 19 to 28 in copper, TiN and AuAl₂, and in an earlier test by 38 in VN."}, "notes": ["The spectrum is that of independent particles, without local fields or spin–orbit coupling. The free electrons' damping isn't calculated, but taken as 0.1 eV. The transitions between bands are smeared by 0.1 eV, and their lifetimes, which would smooth peaks and dips, are left out.", "A reflectance is a flat surface's at normal incidence, and the colour is that of its mirror reflection in daylight. They and ε are means over polarisations. The film is free-standing and has that mean ε, and the sunlight is AM1.5G. The sphere is far smaller than the wavelength, and a value for a range is a mean over photon energy. The dip is the lowest clear local minimum from 390 to 750 nm, and its place is only rough.", "The lowest plasmon is taken as the first energy at which ε₁ rises through zero with an ε₂ under 2, or under 5 if that zero is sharp. The strongest peak of energy loss can lie far higher. Over 8 eV ε₁ often grazes zero, so the plasmon can be many eV wide, and another zero could have counted. Its energy hasn't been tested against measurement."], "values": {"unscreened_plasma_energy_of_free_electrons_eV": 3.56, "least_unscreened_plasma_energy_over_polarisations_eV": 2.69, "polarisation_of_plasmon_and_onset": "along c", "lowest_plasmon_eV": 14.53, "interband_onset_eV": null, "reflectance_percent": {"450 nm": 64, "550 nm": 64, "633 nm": 65, "650 nm": 65}, "permittivity_at_633_nm": {"ε1": -8.3, "ε2": 27}, "dip_in_reflectance": {"wavelength_nm": 550, "reflectance_percent": 64}, "interband_ε2": {"0.5 eV": 73, "0.75 eV": 60, "1 eV": 54, "1.25 eV": 49, "1.5 eV": 38, "2 eV": 26, "3 eV": 13, "5 eV": 4.9}, "plasmonic_quality_−ε1/ε2_at_633_nm": 0.31, "colour_CIELAB": {"L*": 84, "a*": -2, "b*": 1, "C*": 2}, "sunlight_absorbed_by_an_opaque_piece_percent": 33, "daylight_through_a_10_nm_film_percent": 16, "width_of_hyperbolic_range_eV": 0.0, "absorption_of_a_small_sphere_in_water_um2_per_um3": {"400 to 700 nm": 13, "700 to 1350 nm": 3.5}, "mean_interband_ε2_from_800_to_2500_nm": 54}, "structure": {"cell": {"a": 3.099, "b": 29.315, "c": 3.111}, "sites": [["Mg", "4i", 0, 0.2029, 0], ["Hf", "2c", 0.5, 0, 0.5], ["Hf", "4i", 0, 0.0767, 0], ["Zn", "4j", 0, 0.3577, 0.5]], "relaxed_in": "r²SCAN", "starting_structure": "a calculated one from the Alexandria database"}, "ground_state": {"method": "r²SCAN", "program": "dft", "energy_above_hull_meV_per_atom": 104, "magnetic_order": "none"}, "notes_on_the_results": {"notes": ["The free electrons' plasma energy is 3.56 eV (3.9 along a, 2.7 along b and 3.9 along c). The plasmon is given for light polarised along c, where the crystal conducts best. With the transitions between bands, the lowest plasmon lies at 14.53 eV, where that polarisation's ε₁ rises through zero and ε₂, with the free electrons' part, is 0.49.", "For light polarised along c, the ε₂ of the transitions between bands is already over 1 at 0.3 eV, the lowest energy that is looked at, so no onset is given. A clear window, in which it stays under 1 just above the plasmon, is looked for only where the plasmon lies under 5 eV.", "At 633 nm, by axis, ε is −1.0 + 28i along a, −16 + 28i along b and −7.5 + 25i along c. Depending on the polarisation, it reflects 60% along a, 71% along b and 63% along c, a contrast of 12 points by the unrounded values.", "The absorption of a small sphere of it in water has no strong, clear peak between 0.5 and 5 eV, but rises to 107 μm² per μm³ by 5 eV. The sphere's plasmon needs ε₁ near −3.5 and a small ε₂.", "From 0.3 eV, the lowest energy that is looked at, to 1.25 eV, ε₁ is negative for one polarisation and positive for another. But to count as hyperbolic it has to be larger in size than ε₂ in both, and no such range is 0.05 eV wide. Within that stretch it comes nearest at 0.47 eV, where ε is −20 + 90i along a, 23 + 81i along b and −26 + 89i along c."]}, "run_times": {"this_property": ["r²SCAN single point with independent-particle optics (7 atoms, 630 k-points, 119 bands, k·p interpolation between the k-points): 2.0 min on 4 vCPUs (AMD EPYC)."]}}